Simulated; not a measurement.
{"formula": "C2H2F5N3S", "space_group": "P2_1/c", "property": "spin–orbit splittings at the band edges", "method": {"name": "r²SCAN with spin–orbit coupling", "program": "dft", "known_error": "In our tests on 11 semiconductors with no atom heavier than tellurium, r²SCAN's split-off energies were typically 5% under the measured ones (in Carrier and Wei, arXiv:cond-mat/0403409), while its gaps are usually too narrow, and its spin splittings have had only one test against measurement (Sakano et al., arXiv:1205.3005)."}, "notes": ["The bands, and so the gap, were made self-consistent with spin–orbit coupling, with no atom moved.", "The crystal has an inversion, which with time reversal keeps every level twofold, so no band's spins are split.", "The remaining notes are on the crystal's structure and ground state.", "In a crystal of molecules, the gap in r²SCAN+rVV10 was typically 35 to 45% narrower than by G₀W₀ in our tests."], "values": {"r²SCAN_gap_without_the_coupling_eV": 4.96, "r²SCAN_gap_with_the_coupling_eV": 4.96, "valence_top_at": "Γ", "conduction_bottom_at": "Γ", "valence_spin_splitting_meV": 0, "valence_spin_splitting_coefficient_α_eV_Å": 0, "conduction_spin_splitting_meV": 0, "conduction_spin_splitting_coefficient_α_eV_Å": 0}, "structure": {"cell": {"a": 10.273, "b": 6.05, "c": 9.976, "beta": 113.81}, "sites": [["C", "4e", 0.2076, 0.1263, 0.0401], ["C", "4e", 0.2114, 0.0537, 0.1721], ["H", "4e", 0.0742, 0.1171, 0.4114], ["H", "4e", 0.264, 0.0799, 0.9742], ["N", "4e", 0.0553, 0.1876, 0.6036], ["N", "4e", 0.1088, 0.2146, 0.5028], ["N", "4e", 0.1178, 0.1696, 0.2079], ["S", "4e", 0.3176, 0.6574, 0.788], ["F", "4e", 0.1839, 0.743, 0.3114], ["F", "4e", 0.2867, 0.6784, 0.1533], ["F", "4e", 0.3539, 0.5056, 0.9294], ["F", "4e", 0.4125, 0.6524, 0.3943], ["F", "4e", 0.457, 0.5725, 0.771]], "relaxed_in": "r²SCAN+rVV10", "starting_structure": "a measured one from the Crystallography Open Database"}, "ground_state": {"method": "r²SCAN+rVV10", "program": "dft", "energy_above_hull_meV_per_atom": 364, "magnetic_order": "none"}, "notes_on_the_results": {"notes": ["Without the coupling, neither edge is a threefold level that lies clear of the other bands, so no split-off energy is given."]}, "run_times": {"this_property": ["r²SCAN single point (52 atoms, 16 k-points): 39 s on 4 vCPUs (Intel Xeon).", "r²SCAN single point (52 atoms, 72 k-points): 32 s on 16 vCPUs (Intel Xeon).", "r²SCAN single point with band energies, 2 runs (52 atoms, 16 k-points): 10 s (bands at 5 k-points) and 11 s (bands at 53 k-points) on 16 vCPUs.", "r²SCAN+SOC single point with band energies (52 atoms, 16 k-points, with a search for the band edges over many further k-points): 15 s on 16 vCPUs (AMD EPYC).", "Together these used 21 vCPU-minutes."]}}